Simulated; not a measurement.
{"step": "Al(CH3)2Cl* → Al(CH3)2* + Cl*", "face": "Rh(211)", "about": "Part of a network of reactions for the thermal atomic layer deposition of Rh on itself. The slab was cut from the crystal at rev-vdW-DF2's lattice (a = 3.811 Å), and is 8.4 Å thick, with its lowest 50% of atoms held. It has (111) terraces three atoms wide, between (100) steps. In rev-vdW-DF2's tests of this slab with Cl, CO and an adatom, a finer k-mesh than the energies' moved an energy of adsorption by up to 0.02 eV (1.3%), a wider cell (where the site was the same) by 0.006 eV (0.4%), and more held layers by 0.03 eV (1.7%), where the percentages are of those energies' mean size. The clean slab has no moment in rev-vdW-DF2, but r²SCAN+rVV10 has a magnetic state that is 2 meV an atom lower, which isn't used.", "method": "Plane-wave PAW DFT in our DFT code. rev-vdW-DF2 made the structures and vibrations, from starts that learned potentials proposed, and r²SCAN+rVV10, optB88-vdW and RPBE are single points on those structures. optB88-vdW is close kin to rev-vdW-DF2, so their agreement shows little, and RPBE has no dispersion, so it binds large fragments too weakly. A star marks what is adsorbed. Each fragment is alone in its cell on a clean face, where a film that grows is crowded and rough. Energies are electronic, with no zero-point energy unless they say so. The slab is Rh72, with its lowest 36 atoms held, in a cell of 1.07 nm² by 25 Å, with a dipole correction. Its k-mesh is 2×2 shifted for structures and 3×3 for energies, which are extrapolated from a Gaussian smearing of 0.2 eV. Each energy had a search for lower electronic states. rev-vdW-DF2's also tested for a magnet, and the other methods have spin only where it found one. Wavenumbers are with the slab held still, so by the reduced mass the stretch of a bond to one of its atoms is too low, by up to about half where that atom is much the lighter. Reactants and products are each at their lowest found, and apart, from runs that aren't among those timed here. For a metal complex that any cycle doses, a whole silane, H2, O2, O3 and N2O, that is only among the forms in which it lands from the gas. Free molecules and solids were relaxed in rev-vdW-DF2 too, in cells and meshes of their own, and each method has one cutoff for them and the slab. Atoms count as bonded within 1.22 times the sum of their covalent radii plus 0.1 Å, and hollows of different stacking aren't told apart.", "search": "The learned potential PET-MAD began 18 scans and 40 guesses with the bonds half made, and refined the lowest, which it also tried at 24 other places. Another learned potential climbed from 32 copies of the lowest tops. DFT tried 2 of the lowest paths, and a lower one may exist. Moves between sites and conformers are taken to be faster than the step. One calculator jumped between all these structures, which is the likely cause of any warning on its trajectory's energy.", "known_errors": ["Against 15 barriers of small molecules on Ru, Rh, Ir and NiAl, derived from measurements (three are those of functionals that match molecular beams, one of them RPBE), the mean absolute error was 0.41 eV (46% of the mean size) in rev-vdW-DF2, 0.50 (55%) in r²SCAN+rVV10, 0.35 (39%) in optB88-vdW and 0.16 (18%) in RPBE. On average rev-vdW-DF2 put the 7 from the gas 0.56 eV (77%) too low, the 5 splittings on the surface 0.29 eV (31%) too low and the 3 recombinations 0.28 eV (22%) too high. In rev-vdW-DF2, 29 differences between them of over 0.2 eV (0.87 on average) were 58% off, and 86% had the right sign. So rev-vdW-DF2 missed our pass mark (0.2 eV and 25%, with differences under 50% off and 85% right in sign). RPBE met it. Trends between faces are barely tested. No measured case had a halogen, a precursor or a large ligand, or was on Mo or a silicide.", "In all 26 whole reactions that were checked against tabulated enthalpies (of metal halides, carbonyls and RuO₄), all four methods put the way from the gaseous precursor to the film too far uphill, by a mean 1.6 to 1.9 eV a molecule (47% to 57% of the mean size). Their spread doesn't show this error, and how it's shared among the steps is unknown.", "A random 162 steps were searched again on PET-MAD alone, about three times as hard and from another seed. In rev-vdW-DF2 its top was over 0.1 eV lower (about 14% of a typical barrier) in 24, and that much higher in 11. Only 10 of the lower ones were converged saddles that lead to the products, and those were at most 0.5 eV lower.", "As a test of the program alone, VASP made r²SCAN+rVV10 single points on the same structures for 1099 steps of smaller fragments without spin. Its barriers differed from our DFT code's by a mean 0.004 eV (0.6% of their mean size), and by at most 0.03."], "outcome": "The top is a saddle that was converged on DFT's forces, with a negative curvature along its mode. DFT relaxations from its two sides gave the structures before and after it. Those could stop at 0.05 eV/Å, so either may be a shelf and no true minimum.", "top_above_the_reactants_eV": {"rev-vdW-DF2": 0.06, "r²SCAN+rVV10": 0.06, "optB88-vdW": 0.07, "RPBE": 0.05, "range": "0.02 eV, of values near zero (0.01 eV without RPBE)"}, "top_above_the_free_molecule_eV": {"rev-vdW-DF2": -2.44, "r²SCAN+rVV10": -2.82, "optB88-vdW": -2.4, "RPBE": -1.33, "range": "1.49 eV, 66% of their mean size (0.42 eV without RPBE)", "signs": "agree"}, "reaction_energy_eV": {"rev-vdW-DF2": -0.58, "r²SCAN+rVV10": -0.69, "optB88-vdW": -0.43, "RPBE": -0.25, "range": "0.44 eV, 90% of their mean size (0.26 eV without RPBE)", "signs": "agree"}, "rates": {"about": "By transition-state theory, at kT/h over the highest in free energy of the top and the two sides, with no tunnelling, diffusion or count of equivalent paths. Where two fragments meet, a constant is per site, and is to be multiplied by both coverages. The adsorbate's atoms vibrate harmonically on a rigid slab, with imaginary modes and those under 50 cm⁻¹ raised to that, which understates the entropy of what is loosely bound.", "°C": [200, 300, 400], "forward": {"rev-vdW-DF2_zero_point_change_to_the_top_eV": 0.0, "rev-vdW-DF2_prefactor_over_the_top_at_300_°C_per_s": "1.2e+12", "log10_rate_constant_per_s": {"rev-vdW-DF2": [11.5, 11.6, 11.7], "r²SCAN+rVV10": [11.4, 11.6, 11.6], "optB88-vdW": [11.3, 11.5, 11.6], "RPBE": [11.5, 11.6, 11.7], "range": [0.2, 0.1, 0.1], "range_without_RPBE": [0.2, 0.1, 0.1]}}, "backward": {"rev-vdW-DF2_zero_point_change_to_the_top_eV": 0.01, "rev-vdW-DF2_prefactor_over_the_top_at_300_°C_per_s": "2.4e+13", "log10_rate_constant_per_s": {"rev-vdW-DF2": [6.5, 7.7, 8.6], "r²SCAN+rVV10": [5.2, 6.6, 7.7], "optB88-vdW": [7.9, 8.9, 9.6], "RPBE": [9.9, 10.5, 11.0], "range": [4.7, 3.9, 3.3], "range_without_RPBE": [2.7, 2.3, 1.9]}}, "from_the_gas": {"about": "Of an ideal gas that is trapped at every collision, and then either leaves or takes this step, on 15 sites a nm².", "collisions_per_site_and_s_at_10_Pa": [8400.0, 7600.0, 7000.0], "log10_chance_per_collision": {"rev-vdW-DF2": [0.0, 0.0, 0.0], "r²SCAN+rVV10": [0.0, 0.0, 0.0], "optB88-vdW": [0.0, 0.0, 0.0], "RPBE": [0.0, 0.0, 0.0], "range": [0.0, 0.0, 0.0], "range_without_RPBE": [0.0, 0.0, 0.0]}}}, "in_rev-vdW-DF2": {"apart": {"Al(CH3)2Cl*": "Al to 3 Rh; C to 1 Rh; Cl to 1 Rh", "Al(CH3)2*": "Al to 5 Rh; C to 1 Rh (×2)", "Cl*": "Cl to 2 Rh"}, "along_the_path": {"before": {"eV_against_the_top_on_the_structures_mesh": -0.04, "parting_Al1–Cl10_Å": 2.32, "bonded": "Al to 3 Rh; C to 1 Rh; Cl to 1 Rh"}, "top": {"eV_against_the_top_on_the_structures_mesh": 0.0, "parting_Al1–Cl10_Å": 2.54, "bonded": "Al to 3 Rh; C to 1 Rh; Cl to 1 Rh"}, "after": {"eV_against_the_top_on_the_structures_mesh": -0.18, "parting_Al1–Cl10_Å": 3.37, "bonded": "Al to 3 Rh; C to 1 Rh; Cl to 2 Rh"}}, "at_the_top": {"bonds_to_the_slab_Å": {"Al1–Rh(s)": [2.48, 2.55, 2.56], "C2–Rh(s)": [2.15], "Cl10–Rh(s)": [2.37]}, "own_bonds_Å": {"Al1–C2": 2.32, "Al1–C6": 1.95, "Al1–Cl10": 2.54}, "bader_charge_e": 0.52, "bader_charges_e": {"Al1": 2.12, "C2": -0.39, "C6": -0.71, "Cl10": -0.58}, "work_function_eV": {"clean": 5.15, "with_it": 4.94}, "d_band_centre_of_the_bonded_atoms_when_clean_eV": -1.68, "largest_move_of_a_slab_atom_Å": 0.11, "wavenumbers_cm-1": "69i 54 68 90 100 117 132 149 167 197 251 267 426 607 636 664 673 693 1170 1196 1359 1392 1396 1406 2839 2937 2951 3014 3017 3021", "structure_Å": "Al1 0.00 0.00 1.70; C2 0.01 2.27 2.20; H3 0.56 1.67 2.95; H4 -0.95 2.55 2.66; H5 0.64 3.16 2.05; C6 -0.92 -0.89 3.17; H7 -0.49 -0.62 4.15; H8 -0.86 -1.98 3.05; H9 -1.99 -0.61 3.17; Cl10 2.44 -0.46 2.24; Rh(s) -0.58 -0.70 -0.70; Rh(s) 1.91 0.16 0.02; Rh(s) -0.27 1.88 0.10"}}, "doubts": ["Some of these results are doubtful; see the notes after them."], "notes_on_the_results": {"doubts": ["On PET-MAD the molecule broke as it landed in 49 of 112 tries, so it probably also has a faster way to split than this one."]}, "run_times": ["a search for a fragment's poses with the learned potential PET-MAD (82 atoms): 1,401 s on 16 vCPUs (AMD EPYC).", "a search for a step's saddles with the learned potential PET-MAD (82 atoms): 1,626 s on 16 vCPUs (Intel Xeon).", "rev-vdW-DF2 search for a saddle and its ends in our DFT code, with the learned potential PET-MAD choosing the steps (82 atoms): 4,380 s on 16 vCPUs (Intel Xeon).", "rev-vdW-DF2 relaxation of a slab in our DFT code (72 atoms): 34 s on 16 vCPUs (AMD EPYC).", "rev-vdW-DF2 single point on a slab in our DFT code, with a search for lower electronic states, 3 runs (72 to 82 atoms): 25 to 543 s each on 16 vCPUs (AMD EPYC).", "r²SCAN+rVV10 single point on a slab in our DFT code, with a search for lower electronic states, 2 runs (72 to 82 atoms): 122 to 256 s each on 16 vCPUs (AMD EPYC).", "optB88-vdW single point on a slab in our DFT code, with a search for lower electronic states, 2 runs (72 to 82 atoms): 38 to 85 s each on 16 vCPUs (AMD EPYC).", "RPBE single point on a slab in our DFT code, with a search for lower electronic states, 2 runs (72 to 82 atoms): 29 to 118 s each on 16 vCPUs (AMD EPYC, Intel Xeon).", "searches for saddles and their ends with a learned potential, and not DFT (82 atoms): 32 s on one shared H100.", "rev-vdW-DF2 force constants of an adsorbate by finite differences in our DFT code, 2 runs (82 atoms): 718 to 739 s each on 16 vCPUs (Intel Xeon)."]}